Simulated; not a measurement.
{"formula": "MnMo2S4", "space_group": "C2/m", "property": "electronic permittivity and Born charges", "method": {"name": "HSE06 perturbation theory, with the ions held, on the structure from r²SCAN, in its magnetic order and averaged over that order's domains", "program": "dft", "known_error": "In our tests of HSE06 on 15 magnetic insulators, beside four in which it gave no value or didn't finish, the electronic permittivity was typically 6% from the measured one, and no crystal's mean error was much over 10%, except in two compounds of Eu, whose values were 20 and 51% too high, but no tested crystal had a moment on a 4d or 5d metal."}, "notes": ["The indices and the reflectance, at normal incidence, hold well below the gap and above the vibrations, and the polarisability is by Clausius and Mossotti's relation. A single permittivity is a mean over directions, and the single index and the reflectance follow from the mean electronic permittivity. The principal indices are listed lowest first, and the birefringence is their spread.", "Tensors have x along a and y in the plane of a and b, and a Born tensor is that of the atom at its site's listed position, with a row for each direction of the field. An element's sites are numbered in the structure's order.", "The structure's stability wasn't tested in HSE06.", "The remaining notes are on the crystal's structure and ground state.", "r²SCAN can choose the wrong magnetic order, or give one to a crystal that really has none."], "caution": "Some of these results are doubtful; see the notes after them.", "values": {"electronic_permittivity": 12.5, "refractive_index": 3.54, "principal_refractive_indices": [3.004, 3.417, 4.111], "birefringence": 1.106, "reflectance_below_the_gap": 0.313, "electronic_polarisability_Å3_per_formula_unit": 22.7, "electronic_permittivity_tensor": [[9.04, 0, -0.2], [0, 16.9, 0], [-0.2, 0, 11.7]], "born_charges_e": [{"site": "Mn", "mean": 2.68, "tensor": [[3.52, 0, 1.12], [0, 2.28, 0], [1.32, 0, 2.24]]}, {"site": "Mo", "mean": 0.72, "tensor": [[0.32, 0, -0.09], [0, 0.81, 0], [0.1, 0, 1.03]]}, {"site": "S1", "mean": -0.42, "tensor": [[-0.41, 0, -0.53], [0, -0.27, 0], [-0.49, 0, -0.59]]}, {"site": "S2", "mean": -1.64, "tensor": [[-1.67, 0, 0.06], [0, -1.68, 0], [-0.27, 0, -1.57]]}]}, "structure": {"cell": {"a": 13.276, "b": 3.305, "c": 5.936, "beta": 113.15}, "sites": [["Mn", "2a", 0, 0, 0], ["Mo", "4i", 0.2565, 0, 0.3135], ["S", "4i", 0.1127, 0, 0.4541], ["S", "4i", 0.3574, 0, 0.0163]], "relaxed_in": "r²SCAN", "starting_structure": "a guess, made by putting other elements into another crystal's structure, and relaxing or resizing it with learned potentials"}, "ground_state": {"method": "r²SCAN", "program": "dft", "energy_above_hull_meV_per_atom": 40, "magnetic_order": "antiferromagnetic"}, "notes_on_the_results": {"notes": ["Where the gap without exact exchange is narrow or closed, as it is here, HSE06's electronic permittivity can be far off.", "The remaining notes are on the crystal's structure and ground state.", "In its magnetic order, a distortion strains the crystal by up to 0.3% and shifts atoms by up to 0.01 Å, which is averaged out in the structure that is given.", "Without a U, the gap in r²SCAN of a compound with moments on an open d shell can be several times too narrow."]}, "run_times": {"this_property": ["HSE06 single point (28 atoms, 18 k-points, spin-polarised): 2.9 min on 16 vCPUs (Intel Xeon).", "HSE06 DFPT permittivity and Born charges with their ground state (28 atoms, 18 k-points, further k-points of its own for the field's response, spin-polarised): 48 min on 32 vCPUs (Intel Xeon).", "Together these used 26 vCPU-hours."]}}